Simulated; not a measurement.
{"formula": "Li4TiSe4", "space_group": "I-42m", "property": "refractive index and optical absorption", "method": {"name": "r²SCAN by independent particles, moved to HSE06's gap, without excitons, local fields, phonons or spin–orbit coupling", "program": "dft", "known_error": "In our tests on 54 crystals with direct gaps over 1.2 eV, it missed the refractive index measured below the gap by 3% on average, while Abbe numbers were about a quarter too high, and absorption near the edge was often only half the measured."}, "notes": ["The onsets share the error of HSE06's gap. In our tests on 150 semiconductors to which it gave 1 to 4 eV, HSE06 missed the measured gap by 0.3 eV on average, and was up to about 1 eV too narrow in ionic ones.", "Coordinates of k are in the reciprocal axes of the conventional cell.", "The remaining notes are on the crystal's structure and ground state.", "The gap in r²SCAN is typically 20 to 30% too narrow, by our tests."], "caution": "Some of these results are doubtful; see the notes after them.", "values": {"refractive_index_at_long_wavelengths": 2.18, "electronic_permittivity": 4.74, "refractive_index_at_589_nm": 2.33, "refractive_index_at_589_nm_by_polarisation": {"across c": 2.33, "along c": 2.34}, "birefringence_at_long_wavelengths": 0.001, "birefringence_at_589_nm": 0.006, "abbe_number": 9.1, "onset_of_direct_absorption_at_1_per_μm_eV": 3.4, "onset_above_band_gap_eV": 0.44, "onset_of_direct_absorption_at_10_per_μm_eV": 3.44, "direct_absorption_at_589_nm_per_μm": 0, "efficiency_of_an_ideal_solar_cell_0.5_μm_thick_by_direct_absorption_percent": 1.4}, "structure": {"cell": {"a": 6.129, "c": 11.284}, "sites": [["Li", "4c", 0, 0.5, 0], ["Li", "4e", 0, 0, 0.2793], ["Ti", "2a", 0, 0, 0], ["Se", "8i", 0.2232, 0.2232, 0.1222]], "relaxed_in": "r²SCAN", "starting_structure": "a calculated one, made by putting other elements into a structure from the Materials Project or the Crystallography Open Database and relaxing it with the learned potential PET-OMat"}, "ground_state": {"method": "r²SCAN", "program": "dft", "energy_above_hull_meV_per_atom": 20, "magnetic_order": "none"}, "notes_on_the_results": {"notes": ["Every transition is moved up by 0.69 eV, which makes the least direct gap 3.40 eV, as in HSE06. The band gap in HSE06 is 2.96 eV, and without phonons nothing is absorbed between the two.", "The transition across r²SCAN's least direct gap, at a point near k = (0.47, 0.47, 0), is weak: its Kane energy 2|p|²/m is 0.48 eV, as a mean over polarisations (0.72 across c and 0.00 along c). The first transition at that point whose mean Kane energy is 1 eV or more lies 1.24 eV higher. But absorption is strong just above that gap, so the transition across the least direct gap doesn't describe the edge.", "Up to 10 eV, the mean ε₂, smoothed by 0.1 eV, has 6 peaks, of which the lowest in energy and the most prominent are 7.3 at 3.7 eV, 6.4 at 4.1 eV, 5.2 at 5.1 eV and 4.6 at 6.6 eV.", "Sunlight (AM1.5G) offers 2.1 mA/cm² above the band gap of 2.96 eV, of which a film 500 nm thick on a mirror, with no reflection at its front, absorbs 0.6 by direct transitions. With only the radiative loss of a perfect absorber with that gap, a film's efficiency would be 1.4%. With so indirect a gap a real film also absorbs with a phonon's help, as silicon does, and could be far more efficient.", "Spin–orbit coupling, which is left out, narrows the band gap by 0.07 eV, and may move the onsets by as much."]}, "run_times": {"this_property": ["HSE06 single point with band energies (9 atoms, 75 k-points, bands at 8 k-points): 33 s on 16 vCPUs (Intel Xeon).", "r²SCAN single point with independent-particle optics (9 atoms, 75 k-points, 89 bands, k·p interpolation between the k-points): 21 s on 4 vCPUs (AMD EPYC).", "r²SCAN single point with independent-particle optics (9 atoms, 75 k-points, 1 k-point for the optics, 24 empty bands): 9 s on 4 vCPUs (AMD EPYC).", "Together these used 11 vCPU-minutes."]}}